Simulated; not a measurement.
{"formula": "SrAu2O2", "space_group": "I4_1/amd", "property": "refractive index and optical absorption", "method": {"name": "r²SCAN by independent particles, moved to HSE06's gap, without excitons, local fields, phonons or spin–orbit coupling", "program": "dft", "known_error": "In our tests on 54 crystals with direct gaps over 1.2 eV, it missed the refractive index measured below the gap by 3% on average, while Abbe numbers were about a quarter too high, and absorption near the edge was often only half the measured."}, "notes": ["If p, d or f levels of Au form a band edge, spin–orbit coupling mixes them, which can shrink the spread between polarisations.", "The onsets share the error of HSE06's gap. In our tests on 150 semiconductors to which it gave 1 to 4 eV, HSE06 missed the measured gap by 0.3 eV on average, and was up to about 1 eV too narrow in ionic ones.", "The remaining notes are on the crystal's structure and ground state.", "In our tests on compounds of Rh, Ir, Pd, Pt or Au with oxygen or a halogen, the gap in r²SCAN was typically 30 to 50% narrower than HSE06's, which may itself be too wide.", "With spin–orbit coupling a gap in r²SCAN is usually too narrow, so it needn't be nearer the real one than the gap without."], "caution": "Some of these results are doubtful; see the notes after them.", "values": {"refractive_index_at_long_wavelengths": 2.49, "electronic_permittivity": 6.21, "refractive_index_at_589_nm": 2.74, "refractive_index_at_589_nm_by_polarisation": {"across c": 2.79, "along c": 2.65}, "birefringence_at_long_wavelengths": 0.04, "birefringence_at_589_nm": 0.134, "abbe_number": null, "onset_of_direct_absorption_at_1_per_μm_eV": 2.26, "onset_above_band_gap_eV": 0.04, "onset_of_direct_absorption_at_10_per_μm_eV": 2.84, "direct_absorption_at_589_nm_per_μm": 0, "efficiency_of_an_ideal_solar_cell_0.5_μm_thick_by_direct_absorption_percent": 16.7}, "structure": {"origin_choice": 2, "cell": {"a": 5.83, "c": 10.311}, "sites": [["Sr", "4a", 0, 0.75, 0.125], ["Au", "8d", 0, 0, 0.5], ["O", "8e", 0, 0.25, 0.1114]], "relaxed_in": "r²SCAN", "starting_structure": "a guess, made by putting other elements into a known structure and scaling its cell"}, "ground_state": {"method": "r²SCAN", "program": "dft", "energy_above_hull_meV_per_atom": 158, "magnetic_order": "none"}, "notes_on_the_results": {"notes": ["Every transition is moved up by 0.40 eV, which makes the least direct gap 2.22 eV, as in HSE06. That is also its band gap.", "The transition across r²SCAN's least direct gap, at Γ, is allowed: its Kane energy 2|p|²/m is 7.86 eV, as a mean over polarisations (12 across c and 0.00 along c). That is summed over the 2 transitions within about 0.03 eV of the lowest.", "Some polarisation reaches 1 per μm at 2.24 eV, and at 2.56 eV all of them do, a spread of 0.32 eV. By axis, it is first reached at 2.24 eV across c and 2.56 eV along c.", "Up to 9 eV, the mean ε₂, smoothed by 0.1 eV, has peaks of 7.6 at 5.7 eV and 4.8 at 8.0 eV.", "The mean index rises by 0.2666 from 656 to 486 nm, for an Abbe number of 6.6, which doesn't count, since the crystal absorbs at or near those wavelengths.", "Sunlight (AM1.5G) offers 10.2 mA/cm² above the band gap of 2.22 eV, of which a film 500 nm thick on a mirror, with no reflection at its front, absorbs 9.4. With only the radiative loss of a perfect absorber with that gap, a film's efficiency would be 16.7%.", "Spin–orbit coupling, which is left out, narrows the least direct gap by 0.51 eV, and may move the onsets by as much. The absorption at 589 nm could then be much stronger. A solar cell's efficiency could be far from this one."]}, "run_times": {"this_property": ["HSE06 single point with band energies (10 atoms, 75 k-points, bands at 3 k-points): 14 s on 16 vCPUs (AMD EPYC).", "r²SCAN single point with independent-particle optics (10 atoms, 5×5×5 k-mesh, 106 bands, k·p interpolation between the k-points): 41 s on 4 vCPUs (Intel Xeon).", "r²SCAN single point with independent-particle optics (10 atoms, 5×5×5 k-mesh, 1 k-point for the optics, 26 empty bands): 12 s on 4 vCPUs (Intel Xeon).", "Together these used 7.3 vCPU-minutes."]}}